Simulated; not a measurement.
{"formula": "Ba2PbYCu3O7", "space_group": "Cm", "property": "relaxed structure and formation energy", "method": {"name": "r²SCAN", "program": "our DFT code", "known_error": "On oxides and halides in our tests, it missed measured formation enthalpies by 0.07 eV per atom and volumes by 1% on average. Its competing phases and elements may have used any of our builds. Put on one zero, their energies agreed within 0.13 meV per atom in nine of ten, but about one magnetic run in fifty ended in another state."}, "notes": ["A learned potential took the relaxation's first steps, and DFT finished it. No distortion of lower symmetry was looked for, except any that an order of spins or orbitals brings, so the crystal may be unstable against one.", "The values with spin–orbit coupling rest on a further run, with no atom moved and the spins started along c. All the others leave it out. In our tests on six compounds, our DFT code and VASP differed by 0.01 eV per atom on average in the coupling's effect on the formation energy.", "The hull is built from a list of measured and predicted phases of these elements, in the same method. Most of those were relaxed by a learned potential and then loosely by DFT, which in a few left the potential's cell as it was.", "In our tests the cohesive energies of 22 transition metals missed by 0.4 eV per atom on average, and a compound carries its elements' errors in proportion.", "Without spin–orbit coupling, which lowers free atoms of Tl, Pb, Bi and Po, the cohesive energy is too high.", "A label such as Ba1 counts that element's sites, in the structure's order.", "Our list of phases has no other structure of this formula, so none was compared.", "The relaxed crystal is itself among the listed phases, one from the Materials Project.", "r²SCAN binds monovalent Cu in oxides too weakly against divalent Cu and the metal, by about 0.1 eV for each Cu atom in our test against measurement. So it makes Cu₂O unstable against CuO and Cu, though the real one is stable.", "Its gap is called direct or indirect in the zone of the magnetic cell, which is twice as large as the crystal's primitive cell and folds its bands.", "r²SCAN can choose the wrong magnetic order, or give one to a crystal that really has none."], "caution": "Some of these results are doubtful; see the notes after them.", "structure": {"cell": {"a": 28.349, "b": 3.844, "c": 3.861, "beta": 97.3}, "sites": [["Ba", "2a", 0, 0, 0], ["Ba", "2a", 0.2599, 0, 0.2423], ["Pb", "2a", 0.4021, 0, 0.3807], ["Y", "2a", 0.1304, 0, 0.1201], ["Cu", "2a", 0.5736, 0, 0.5674], ["Cu", "2a", 0.6878, 0, 0.6737], ["Cu", "2a", 0.8414, 0, 0.8504], ["O", "2a", 0.0797, 0, 0.5728], ["O", "2a", 0.1816, 0, 0.668], ["O", "2a", 0.4793, 0, 0.4823], ["O", "2a", 0.5796, 0, 0.0729], ["O", "2a", 0.6817, 0, 0.1679], ["O", "2a", 0.778, 0, 0.7474], ["O", "2a", 0.9057, 0, -0.0093]], "relaxed_in": "r²SCAN", "before_relaxation": {"source": "a calculated one from the Materials Project", "space_group": "Cm", "cell": {"a": 28.808, "b": 3.884, "c": 3.905, "beta": 97.05}, "sites": [["Ba", "2a", 0, 0, 0], ["Ba", "2a", 0.2596, 0, 0.2511], ["Pb", "2a", 0.4027, 0, 0.3963], ["Y", "2a", 0.1303, 0, 0.1219], ["Cu", "2a", 0.5728, 0, 0.5657], ["Cu", "2a", 0.688, 0, 0.6792], ["Cu", "2a", 0.8416, 0, 0.8629], ["O", "2a", 0.0799, 0, 0.5727], ["O", "2a", 0.1812, 0, 0.6717], ["O", "2a", 0.4798, 0, 0.4846], ["O", "2a", 0.5797, 0, 0.0717], ["O", "2a", 0.6814, 0, 0.1732], ["O", "2a", 0.7786, 0, 0.7546], ["O", "2a", 0.9053, 0, 0.0132]]}}, "values": {"formation_energy_eV_per_atom": -2.006, "energy_above_hull_meV_per_atom": 0, "cohesive_energy_eV_per_atom": 5.05, "band_gap_eV": 0.09, "gap_is_direct": false, "least_direct_gap_eV": 0.34, "density_g_per_cm3": 6.95, "volume_Å3_per_atom": 14.9, "magnetic_order": "antiferromagnetic", "kind_of_order_is_decided_in_this_method": true, "net_moment_μB_per_formula_unit": 0.0, "formation_energy_with_spin_orbit_eV_per_atom": -1.991, "band_gap_with_spin_orbit_eV": 0.07, "dimensions_of_bonding": 3, "is_polar": true, "nearest_neighbours_Å": {"Cu–O": 1.79, "Pb–O": 2.17, "Y–O": 2.39, "Ba–O": 2.67}, "neighbours": {"Ba1": "9 O at 2.67 to 2.96 Å", "Ba2": "8 O at 2.74 to 2.93 Å", "Pb": "3 O (1 at 2.17 and 2 at 2.45 Å) [distorted PbO₃ trigonal pyramid]", "Y": "8 O (2 at 2.39, 4 at 2.40 and 2 at 2.41 Å) [YO₈ cube]", "Cu1 and Cu2": "5 O (4 at 1.93 to 1.94 and 1 at 2.54 to 2.65 Å)", "Cu3": "2 O at 1.79 and 1.83 Å (176° apart)", "O1, O2, O4 and O5": "2 Cu at 1.93 to 1.94 Å (170° apart), 2 Y at 2.39 to 2.41 Å and 2 Ba at 2.92 to 2.96 Å", "O3": "1 Pb at 2.17 Å, 1 Cu at 2.65 Å and 4 Ba (2 at 2.78 and 2 at 2.79 Å)", "O6": "2 Cu at 1.79 and 2.54 Å and 4 Ba (2 at 2.74 and 2 at 2.80 Å)", "O7": "1 Cu at 1.83 Å, 2 Pb at 2.45 Å and 1 Ba at 2.67 Å"}, "shortest_distances_of_other_pairs_Å": {"Pb–Cu": 3.15, "Y–Cu": 3.16, "Cu–Cu": 3.21, "Ba–Cu": 3.39, "Ba–Y": 3.64, "Ba–Pb": 3.82, "Ba–Ba": 3.84, "Pb–Pb": 3.84, "Y–Y": 3.84}, "lowest_mixture_of_other_formulas": [{"formula": "Ba2Pb2YCu3O8", "space_group": "P222_1", "share_of_atoms": 0.571, "formation_energy_eV_per_atom": -1.912, "structure_is_from": "the Materials Project"}, {"formula": "Ba2YCu3O6", "space_group": "P4/mmm", "share_of_atoms": 0.429, "formation_energy_eV_per_atom": -2.131, "structure_is_from": "the Materials Project"}], "energy_above_that_mixture_meV_per_atom": -1}, "notes_on_the_results": {"notes": ["Through its 9 O, Ba1 shares faces with 4 Ba, 1 Y and 4 Cu, edges with 2 Pb, and corners with 4 Ba, 2 Pb, 4 Y and 1 Cu. Through its 8 O, Ba2 shares faces with 4 Ba, 1 Y and 4 Cu, and corners with 4 Ba, 4 Y and 4 Cu. Through its 3 O, Pb shares edges with 2 Ba, and corners with 2 Ba, 2 Pb (Pb–O–Pb 103°) and 3 Cu. Through its 8 O, Y shares faces with 2 Ba, edges with 4 Y and 8 Cu, and corners with 8 Ba. Through its 5 O, Cu1 shares faces with 4 Ba, edges with 4 Y, and corners with 1 Pb and 4 Cu (Cu–O–Cu 170°). Through its 5 O, Cu2 shares faces with 4 Ba, edges with 4 Y, and corners with 5 Cu (Cu–O–Cu 170 to 174°). Through its 2 O, Cu3 shares corners with 5 Ba, 2 Pb and 1 Cu (Cu–O–Cu 174°).", "The formation energy is relative to bcc Ba, fcc Pb, hcp Y (ferromagnetic in r²SCAN, unlike the real metal; the moments lower that metal by about 40 meV per Y atom), fcc Cu and O₂ molecules.", "Spin–orbit coupling changes the gap by at most a third, and on average narrows the direct gaps by under a third of the least one, so the bands are taken not to be inverted by it. Its band edges weren't searched for again with spin–orbit coupling, so its gap with that may be too wide.", "Without a U, the gap in r²SCAN of a compound with moments on an open d shell can be several times too narrow."]}, "run_times": {"relaxation_and_ground_state": ["The learned potential PET-MAD, first guess at the structure, which DFT may not use (14 atoms): 11 s on 4 vCPUs (AMD EPYC).", "Our DFT code, r²SCAN single point, 8 runs (14 atoms): from 41 s (49 k-points, spin-polarised) to 2.4 min (81 k-points, spin-polarised, light settings) on 4 vCPUs (Intel Xeon), summing to 11 min.", "Our DFT code, r²SCAN single point, 16 runs (spin-polarised): from 9 s (14 atoms, 120 k-points, light settings) to 3.0 min (14 atoms, 450 k-points) on 16 vCPUs, summing to 17 min.", "Our DFT code, r²SCAN relaxation, 5 runs (spin-polarised): from 32 s (14 atoms, 196 k-points, 6 steps) to 9.2 min (28 atoms, 243 k-points, 6 steps) on 16 vCPUs, summing to 14 min.", "Our DFT code, r²SCAN single point with band energies, 3 runs (28 atoms, spin-polarised): from 47 s (36 k-points, bands at 10 k-points) to 3.9 min (243 k-points, bands at 54 k-points) on 16 vCPUs, summing to 7.1 min.", "Our DFT code, r²SCAN+SOC single point with band energies (28 atoms, 36 k-points, bands at 10 k-points): 2.1 min on 16 vCPUs (Intel Xeon).", "Together these used 11 vCPU-hours."]}}